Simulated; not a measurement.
{"formula": "LiMgBrCl2", "space_group": "P2_1/m", "property": "relaxed structure and formation energy", "method": {"name": "r²SCAN+rVV10", "program": "dft"}, "notes": ["A learned potential took the relaxation's first steps, and DFT finished it. No distortion of lower symmetry was looked for, except any that an order of spins or orbitals brings, so the crystal may be unstable against one.", "The hull is built from a list of measured and predicted phases of these elements, in the same method. Most of those were relaxed by a learned potential and then loosely by DFT, which in a few left the potential's cell as it was.", "A label such as Cl1 counts that element's sites, in the structure's order.", "The formation energy is relative to bcc Li, hcp Mg, solid Br₂ and Cl₂ molecules.", "Our list of phases has no other structure of this formula, so none was compared.", "The gap of a halide in r²SCAN+rVV10 is typically 25 to 35% too narrow, by our tests."], "caution": "Some of these results are doubtful; see the notes after them.", "values": {"formation_energy_eV_per_atom": -2.013, "energy_above_hull_meV_per_atom": 20, "cohesive_energy_eV_per_atom": 3.52, "band_gap_eV": 5.8, "gap_is_direct": true, "least_direct_gap_eV": 5.8, "density_g_per_cm3": 2.77, "volume_Å3_per_atom": 21.8, "magnetic_order": "none", "dimensions_of_bonding": 3, "is_polar": false, "nearest_neighbours_Å": {"Li–Cl": 2.39, "Mg–Cl": 2.45, "Li–Br": 2.66}, "neighbours": {"Li": "3 Cl (2 at 2.39 and 1 at 2.52 Å) and 3 Br (1 at 2.66 and 2 at 3.00 Å) [LiCl₃Br₃ octahedron, uneven bonds, angles 78 to 104°]", "Mg": "4 Cl (1 at 2.45, 2 at 2.50 and 1 at 2.52 Å) and 2 Br at 2.69 Å [MgCl₄Br₂ octahedron, angles 87 to 97°]", "Br": "3 Li (1 at 2.66 and 2 at 3.00 Å) and 2 Mg at 2.69 Å", "Cl1": "3 Li (2 at 2.39 and 1 at 2.52 Å) and 1 Mg at 2.45 Å", "Cl2": "3 Mg (2 at 2.50 and 1 at 2.52 Å)"}, "shortest_distances_of_other_pairs_Å": {"Li–Li": 3.33, "Li–Mg": 3.43, "Mg–Mg": 3.65}, "lowest_mixture_of_other_formulas": [{"formula": "Li2MgBr4", "space_group": "Cmmm", "share_of_atoms": 0.35, "formation_energy_eV_per_atom": -1.727, "structure_is_from": "the Materials Project"}, {"formula": "Li2MgCl4", "space_group": "Imma", "share_of_atoms": 0.35, "formation_energy_eV_per_atom": -2.171, "structure_is_from": "the Materials Project"}, {"formula": "MgCl2", "space_group": "R-3m", "share_of_atoms": 0.3, "formation_energy_eV_per_atom": -2.229, "structure_is_from": "the Materials Project"}], "energy_above_that_mixture_meV_per_atom": 20}, "structure": {"cell": {"a": 6.405, "b": 3.763, "c": 9.332, "beta": 104.3}, "sites": [["Li", "2e", 0.1912, 0.25, 0.4585], ["Mg", "2e", 0.3589, 0.25, 0.8373], ["Br", "2e", 0.5202, 0.25, 0.3316], ["Cl", "2e", 0.0014, 0.25, 0.6655], ["Cl", "2e", 0.7289, 0.25, 0.0104]], "relaxed_in": "r²SCAN+rVV10", "before_relaxation": {"source": "a calculated one from the Alexandria database", "space_group": "P2_1/m", "cell": {"a": 6.858, "b": 3.879, "c": 9.601, "beta": 100.45}, "sites": [["Li", "2e", 0.0995, 0.25, 0.3926], ["Mg", "2e", 0.4232, 0.25, 0.8319], ["Br", "2e", 0.4261, 0.25, 0.3083], ["Cl", "2e", 0.1029, 0.25, 0.651], ["Cl", "2e", 0.7115, 0.25, 0.0375]]}}, "notes_on_the_results": {"notes": ["The crystal's relaxation moved far from the starting structure.", "Through its 3 Br and 3 Cl, Li shares a face with 1 Mg, edges with 6 Li, and corners with 6 Mg. Through its 2 Br and 4 Cl, Mg shares a face with 1 Li, edges with 4 Mg, and corners with 6 Li.", "No moments survive from a start with parallel spins.", "The band gap is direct, at Γ."], "on_the_method": {"known_error": "On compounds with a large volume per atom in our tests, it missed measured formation enthalpies by 0.06 eV per atom and volumes by 1.7% on average. Its competing phases and elements may have used any of our builds. Put on one zero, their energies agreed within 0.13 meV per atom in nine of ten, but about one magnetic run in fifty ended in another state."}}, "run_times": {"relaxation_and_ground_state": ["The learned potential PET-MAD, first guess at the structure, which DFT may not use (10 atoms): 12 s on 4 vCPUs (AMD EPYC).", "r²SCAN+rVV10 single point, 2 runs (10 atoms): 11 s (168 k-points) and 12 s (36 k-points, spin-polarised) on 4 vCPUs (Intel Xeon).", "r²SCAN+rVV10 relaxation, 2 runs (10 atoms): 3 s (48 k-points, 2 steps) and 16 s (36 k-points, 11 steps) on 16 vCPUs.", "r²SCAN+rVV10 single point with band energies (10 atoms, 48 k-points, bands at 116 k-points): 4 s on 16 vCPUs (Intel Xeon).", "r²SCAN+rVV10 single point with band energies, 2 runs (10 atoms, 48 k-points): 10 s (bands at 11 k-points) and 10 s (bands at 10 k-points) on 4 vCPUs (Intel Xeon).", "Together these used 9.8 vCPU-minutes."]}}